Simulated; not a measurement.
{"material": "monolayer InSe on Ti(10-10)", "family": "contacts to monolayer semiconductors", "design": {"channel": "InSe", "contact": "Ti", "face": "(10-10)"}, "system": "monolayer InSe on Ti(10-10)", "channel": "InSe", "contact": "Ti", "contact_structure": "hcp", "contact_face": "(10-10)", "method": "One unstrained sheet on a slab of the contact, relaxed in r²SCAN+rVV10 by our DFT code, with 0.1 eV of Gaussian smearing, from a structure that the learned potential PET-MAD had chosen and relaxed. The free sheet's HSE06 band edges, with spin–orbit shifts from r²SCAN in VASP, are placed by the electrostatic potential at the sheet's innermost atoms. The values are the cells' weighted mean.", "check_against_measurements": {"summary": "Against published spectra of 18 monolayers on clean conductors (such as those of Bruix et al.), hole barriers were 0.20 eV off (root mean square, and 0.64 at worst), and the change from one channel to another 0.13 eV off, while three monolayer transistors' electron barriers (Xing et al. and Liu et al.) were 0.16 to 0.63 eV under the calculated ones. The change from one contact to another is much less sure: in those spectra it was 0.23 eV off, no better than predicting no change (0.20), and in devices, mostly of thicker flakes that were calculated as one sheet, it was 0.34 eV off against 0.42, a gain that rests on one laboratory's series, with only 5 of 14 large calculated changes measured at half their size or more. One more measured contact gave no result, as its relaxation didn't settle. A later comparison, with one spectrum each of MoSSe, WSSe, PtTe₂, phosphorene, arsenene and PbI₂ (such as that of Sakano et al.), was worse: their hole barriers were 0.38 eV off (0.73 for phosphorene), and a change of channel 0.41 eV, against 0.73 for predicting none. Beyond those, only the dichalcogenides of Mo and W, PtSe₂, InSe and GaSe were compared. The other properties, the metallic compounds and most of the other contacts weren't.", "properties": {"electron barrier": {"bar": "missed, with an error of 0.23 eV in a change of contact in spectra, against 0.20 for predicting no change, though it met the bar in devices and, over all the spectra, for a change of channel", "least_change_taken_as_resolved": "0.45 eV"}, "hole barrier": {"bar": "missed, with an error of 0.23 eV in a change of contact in spectra, against 0.20 for predicting no change, though it met the bar in devices and, over all the spectra, for a change of channel", "least_change_taken_as_resolved": "0.45 eV"}}, "failed": {"a barrier's change between two contacts, against spectra": "an error in a change of 0.23 eV, against a bar of 0.40 and 0.20 for predicting no change, though it beat that against devices"}}, "limits": "This is an ideal, clean and static contact to an undoped sheet, unlike a metal that is evaporated straight onto one. The free sheet's edges are moved rigidly, which leaves out the contact's screening of the gap and the mixing of their states. Barriers read from transistors can be far lower. Only pure Fe, Co and Ni have spin, and no charge density wave is looked for, though a contact's free top layer can relax into one. The sheet can shift one thin slab's work function by up to about 0.3 eV.", "caution": "Some of these results are doubtful; see the notes after them.", "definitions": "The electron barrier is the sheet's conduction edge less the Fermi level, and the hole barrier the Fermi level less its valence edge. The spacing is between the two facing planes of atoms. The work of separation parts the two without letting either relax.", "free_sheet": {"structure": "GaSe type", "lattice_A": [4.007, 4.007], "ionisation_energy_eV": 6.473, "electron_affinity_eV": 4.061}, "values": {"electron_barrier_eV": 0.926, "hole_barrier_eV": 1.486, "work_function_of_slab_underside_eV": 4.003, "vacuum_level_change_on_adding_sheet_eV": 1.04, "rigid_work_of_separation_J_per_m2": 5.01, "spacing_between_outer_planes_A": 1.316}, "cells": [{"contact_thickness": "8 planes", "contact_strains": [0.0265, 0.0004], "area_A2": 166.87, "weight": 0.5, "values": {"electron_barrier_eV": 0.926, "hole_barrier_eV": 1.486, "work_function_of_slab_underside_eV": 4.0, "vacuum_level_change_on_adding_sheet_eV": 1.044, "rigid_work_of_separation_J_per_m2": 5.001, "spacing_between_outer_planes_A": 1.318}, "largest_force_eV_per_A": 0.02, "structure_from_learned_potential": {"cell_A": [[-6.011, -10.411, 0.0], [12.021, -6.941, 0.0], [0.0, 0.0, 30.081]], "symbols": ["In", "In", "Se", "Se", "In", "In", "Se", "Se", "In", "In", "Se", "Se", "In", "In", "Se", "Se", "In", "In", "Se", "Se", "In", "In", "Se", "Se", "In", "In", "Se", "Se", "In", "In", "Se", "Se", "In", "In", "Se", "Se", "In", "In", "Se", "Se", "In", "In", "Se", "Se", "In", "In", "Se", "Se", "Ti", "Ti", "Ti", "Ti", "Ti", "Ti", "Ti", "Ti", "Ti", "Ti", "Ti", "Ti", "Ti", "Ti", "Ti", "Ti", "Ti", "Ti", "Ti", "Ti", "Ti", "Ti", "Ti", "Ti", "Ti", "Ti", "Ti", "Ti", "Ti", "Ti", "Ti", "Ti", "Ti", "Ti", "Ti", "Ti", "Ti", "Ti", "Ti", "Ti", "Ti", "Ti", "Ti", "Ti", "Ti", "Ti", "Ti", "Ti", "Ti", "Ti", "Ti", "Ti", "Ti", "Ti", "Ti", "Ti", "Ti", "Ti", "Ti", "Ti", "Ti", "Ti", "Ti", "Ti", "Ti", "Ti", "Ti", "Ti", "Ti", "Ti", "Ti", "Ti", "Ti", "Ti", "Ti", "Ti", "Ti", "Ti", "Ti", "Ti", "Ti", "Ti", "Ti", "Ti", "Ti", "Ti", "Ti", "Ti", "Ti", "Ti", "Ti", "Ti", "Ti", "Ti", "Ti", "Ti"], "positions_A": [[2.772, -21.135, 20.79], [3.714, -21.062, 18.094], [2.55, -19.02, 22.351], [2.542, -18.729, 16.428], [0.711, -17.625, 21.013], [2.204, -16.516, 18.88], [0.739, -15.522, 22.727], [0.315, -15.674, 16.958], [8.579, -24.513, 20.412], [8.664, -24.203, 17.544], [8.615, -22.614, 22.321], [8.936, -21.386, 17.463], [6.606, -21.179, 21.364], [6.608, -20.469, 18.638], [6.553, -18.986, 22.876], [7.58, -18.656, 16.231], [4.695, -17.866, 21.292], [4.986, -17.897, 18.389], [4.654, -15.488, 22.474], [3.888, -15.617, 16.199], [2.602, -14.288, 21.236], [4.18, -14.052, 18.613], [2.847, -11.919, 22.496], [1.678, -12.566, 16.331], [10.726, -21.214, 21.666], [11.278, -20.918, 18.892], [10.738, -18.95, 23.081], [10.668, -18.536, 17.637], [8.697, -17.855, 21.793], [8.287, -17.877, 19.058], [8.636, -15.313, 22.512], [9.56, -15.865, 16.319], [6.609, -14.536, 20.957], [6.781, -15.476, 18.196], [6.653, -11.987, 21.745], [6.957, -11.312, 16.357], [4.514, -10.858, 20.668], [4.08, -11.064, 17.842], [4.497, -8.434, 21.733], [4.881, -8.314, 17.0], [12.606, -17.859, 21.574], [13.212, -18.321, 18.896], [12.57, -15.226, 21.779], [13.296, -16.295, 16.89], [10.322, -14.203, 20.762], [9.044, -13.607, 18.202], [10.516, -12.036, 22.32], [11.484, -13.073, 16.353], [3.943, -12.606, 15.356], [-0.594, -10.267, 15.426], [-4.45, -7.566, 15.51], [5.06, -10.026, 15.215], [1.071, -7.612, 15.127], [-2.819, -5.165, 15.536], [6.502, -7.3, 15.361], [2.288, -4.978, 15.222], [-1.093, -2.303, 15.853], [7.819, -4.465, 15.146], [3.802, -2.395, 15.451], [-0.082, 0.382, 15.555], [0.489, -12.728, 14.176], [-3.331, -10.246, 14.352], [4.899, -14.768, 14.134], [2.243, -10.39, 14.675], [-1.654, -7.578, 14.367], [6.39, -12.311, 14.146], [3.702, -7.565, 14.571], [-0.269, -4.862, 14.246], [7.866, -9.713, 14.408], [5.07, -4.973, 14.477], [1.192, -2.501, 14.131], [9.31, -7.012, 14.394], [2.755, -13.736, 12.778], [-1.252, -11.423, 12.778], [-5.259, -9.11, 12.778], [4.258, -11.134, 12.778], [0.25, -8.82, 12.778], [-3.757, -6.507, 12.778], [5.76, -8.531, 12.778], [1.753, -6.218, 12.778], [-2.254, -3.904, 12.778], [7.263, -5.928, 12.778], [3.256, -3.615, 12.778], [-0.751, -1.301, 12.778], [6.011, -3.47, 11.874], [2.004, -1.157, 11.874], [10.018, -5.784, 11.874], [1.503, -11.278, 11.874], [-2.504, -8.965, 11.874], [5.51, -13.592, 11.874], [3.005, -8.676, 11.874], [-1.002, -6.362, 11.874], [7.012, -10.989, 11.874], [4.508, -6.073, 11.874], [0.501, -3.76, 11.874], [8.515, -8.386, 11.874], [2.004, -15.038, 10.172], [-2.004, -12.724, 10.172], [-6.011, -10.411, 10.172], [3.506, -12.435, 10.172], [-0.501, -10.122, 10.172], [-4.508, -7.808, 10.172], [5.009, -9.832, 10.172], [1.002, -7.519, 10.172], [-3.005, -5.205, 10.172], [6.512, -7.23, 10.172], [2.504, -4.916, 10.172], [-1.503, -2.603, 10.172], [5.259, -4.772, 9.371], [1.252, -2.458, 9.371], [9.266, -7.085, 9.371], [0.751, -12.58, 9.371], [-3.256, -10.266, 9.371], [4.758, -14.893, 9.371], [2.254, -9.977, 9.371], [-1.753, -7.664, 9.371], [6.261, -12.291, 9.371], [3.757, -7.374, 9.371], [-0.25, -5.061, 9.371], [7.764, -9.688, 9.371], [7.263, -5.928, 7.774], [3.256, -3.615, 7.774], [-0.751, -1.301, 7.774], [2.755, -13.736, 7.774], [-1.252, -11.423, 7.774], [-5.259, -9.11, 7.774], [4.258, -11.134, 7.774], [0.25, -8.82, 7.774], [-3.757, -6.507, 7.774], [5.76, -8.531, 7.774], [1.753, -6.218, 7.774], [-2.254, -3.904, 7.774], [4.508, -6.073, 7.0], [0.501, -3.76, 7.0], [8.515, -8.386, 7.0], [6.011, -3.47, 7.0], [2.004, -1.157, 7.0], [10.018, -5.784, 7.0], [1.503, -11.278, 7.0], [-2.504, -8.965, 7.0], [5.51, -13.592, 7.0], [3.005, -8.676, 7.0], [-1.002, -6.362, 7.0], [7.012, -10.989, 7.0]]}, "structure_after_dft": {"cell_A": [[-6.011, -10.411, 0.0], [12.021, -6.941, 0.0], [0.0, 0.0, 30.081]], "symbols": ["In", "In", "Se", "Se", "In", "In", "Se", "Se", "In", "In", "Se", "Se", "In", "In", "Se", "Se", "In", "In", "Se", "Se", "In", "In", "Se", "Se", "In", "In", "Se", "Se", "In", "In", "Se", "Se", "In", "In", "Se", "Se", "In", "In", "Se", "Se", "In", "In", "Se", "Se", "In", "In", "Se", "Se", "Ti", "Ti", "Ti", "Ti", "Ti", "Ti", "Ti", "Ti", "Ti", "Ti", "Ti", "Ti", "Ti", "Ti", "Ti", "Ti", "Ti", "Ti", "Ti", "Ti", "Ti", "Ti", "Ti", "Ti", "Ti", "Ti", "Ti", "Ti", "Ti", "Ti", "Ti", "Ti", "Ti", "Ti", "Ti", "Ti", "Ti", "Ti", "Ti", "Ti", "Ti", "Ti", "Ti", "Ti", "Ti", "Ti", "Ti", "Ti", "Ti", "Ti", "Ti", "Ti", "Ti", "Ti", "Ti", "Ti", "Ti", "Ti", "Ti", "Ti", "Ti", "Ti", "Ti", "Ti", "Ti", "Ti", "Ti", "Ti", "Ti", "Ti", "Ti", "Ti", "Ti", "Ti", "Ti", "Ti", "Ti", "Ti", "Ti", "Ti", "Ti", "Ti", "Ti", "Ti", "Ti", "Ti", "Ti", "Ti", "Ti", "Ti", "Ti", "Ti", "Ti", "Ti", "Ti", "Ti"], "positions_A": [[2.787, -21.061, 20.75], [3.599, -21.088, 18.038], [2.565, -18.974, 22.361], [2.521, -18.703, 16.397], [0.677, -17.684, 20.993], [2.141, -16.919, 18.702], [0.884, -15.428, 22.473], [0.308, -15.639, 16.946], [8.64, -24.488, 20.401], [8.623, -24.268, 17.547], [8.67, -22.518, 22.25], [8.771, -21.46, 17.438], [6.598, -21.159, 21.296], [6.436, -20.516, 18.59], [6.603, -18.961, 22.828], [7.54, -18.68, 16.24], [4.714, -17.804, 21.314], [5.018, -17.86, 18.416], [4.663, -15.407, 22.427], [3.863, -15.532, 16.302], [2.765, -14.246, 20.92], [4.466, -13.726, 18.456], [2.894, -11.936, 22.397], [1.719, -12.567, 16.403], [10.794, -21.163, 21.605], [11.031, -21.096, 18.796], [10.815, -18.903, 22.969], [10.563, -18.646, 17.642], [8.736, -17.732, 21.8], [8.09, -18.082, 19.139], [8.693, -15.221, 22.545], [9.538, -15.925, 16.331], [6.668, -14.559, 20.936], [6.804, -15.516, 18.237], [6.602, -11.937, 21.534], [6.891, -11.278, 16.392], [4.44, -10.724, 20.611], [3.954, -10.777, 17.768], [4.478, -8.401, 21.852], [4.949, -8.241, 17.034], [12.725, -17.775, 21.558], [12.964, -18.454, 18.851], [12.609, -15.188, 21.755], [13.178, -16.29, 17.033], [10.355, -14.144, 20.711], [9.039, -13.65, 18.161], [10.511, -11.993, 22.3], [11.42, -13.103, 16.376], [4.053, -12.641, 15.58], [-0.578, -10.335, 15.412], [-4.505, -7.65, 15.473], [5.066, -9.935, 15.162], [1.065, -7.623, 15.12], [-2.938, -5.255, 15.507], [6.448, -7.225, 15.244], [2.35, -5.041, 15.166], [-1.051, -2.296, 15.926], [7.79, -4.412, 15.112], [3.804, -2.453, 15.39], [-0.106, 0.436, 15.627], [0.569, -12.658, 14.197], [-3.366, -10.309, 14.359], [4.86, -14.74, 14.155], [2.281, -10.306, 14.814], [-1.672, -7.624, 14.389], [6.336, -12.343, 14.176], [3.669, -7.616, 14.619], [-0.267, -4.893, 14.277], [7.843, -9.704, 14.402], [5.062, -4.988, 14.451], [1.148, -2.55, 14.156], [9.324, -6.948, 14.428], [2.755, -13.736, 12.794], [-1.252, -11.423, 12.794], [-5.259, -9.11, 12.794], [4.258, -11.134, 12.794], [0.25, -8.82, 12.794], [-3.757, -6.507, 12.794], [5.76, -8.531, 12.794], [1.753, -6.218, 12.794], [-2.254, -3.904, 12.794], [7.263, -5.928, 12.794], [3.256, -3.615, 12.794], [-0.751, -1.301, 12.794], [6.011, -3.47, 11.899], [2.004, -1.157, 11.899], [10.018, -5.784, 11.899], [1.503, -11.278, 11.899], [-2.504, -8.965, 11.899], [5.51, -13.592, 11.899], [3.005, -8.676, 11.899], [-1.002, -6.362, 11.899], [7.012, -10.989, 11.899], [4.508, -6.073, 11.899], [0.501, -3.76, 11.899], [8.515, -8.386, 11.899], [2.004, -15.038, 10.239], [-2.004, -12.724, 10.239], [-6.011, -10.411, 10.239], [3.506, -12.435, 10.239], [-0.501, -10.122, 10.239], [-4.508, -7.808, 10.239], [5.009, -9.832, 10.239], [1.002, -7.519, 10.239], [-3.005, -5.205, 10.239], [6.512, -7.23, 10.239], [2.504, -4.916, 10.239], [-1.503, -2.603, 10.239], [5.259, -4.772, 9.4], [1.252, -2.458, 9.4], [9.266, -7.085, 9.4], [0.751, -12.58, 9.4], [-3.256, -10.266, 9.4], [4.758, -14.893, 9.4], [2.254, -9.977, 9.4], [-1.753, -7.664, 9.4], [6.261, -12.291, 9.4], [3.757, -7.374, 9.4], [-0.25, -5.061, 9.4], [7.764, -9.688, 9.4], [7.263, -5.928, 7.78], [3.256, -3.615, 7.78], [-0.751, -1.301, 7.78], [2.755, -13.736, 7.78], [-1.252, -11.423, 7.78], [-5.259, -9.11, 7.78], [4.258, -11.134, 7.78], [0.25, -8.82, 7.78], [-3.757, -6.507, 7.78], [5.76, -8.531, 7.78], [1.753, -6.218, 7.78], [-2.254, -3.904, 7.78], [4.508, -6.073, 6.985], [0.501, -3.76, 6.985], [8.515, -8.386, 6.985], [6.011, -3.47, 6.985], [2.004, -1.157, 6.985], [10.018, -5.784, 6.985], [1.503, -11.278, 6.985], [-2.504, -8.965, 6.985], [5.51, -13.592, 6.985], [3.005, -8.676, 6.985], [-1.002, -6.362, 6.985], [7.012, -10.989, 6.985]]}}, {"contact_thickness": "10 planes", "contact_strains": [0.0265, 0.0004], "area_A2": 166.87, "weight": 0.5, "values": {"electron_barrier_eV": 0.925, "hole_barrier_eV": 1.487, "work_function_of_slab_underside_eV": 4.006, "vacuum_level_change_on_adding_sheet_eV": 1.037, "rigid_work_of_separation_J_per_m2": 5.018, "spacing_between_outer_planes_A": 1.313}, "largest_force_eV_per_A": 0.061, "structure_from_learned_potential": {"cell_A": [[-6.011, -10.411, 0.0], [12.021, -6.941, 0.0], [0.0, 0.0, 32.584]], "symbols": ["In", "In", "Se", "Se", "In", "In", "Se", "Se", "In", "In", "Se", "Se", "In", "In", "Se", "Se", "In", "In", "Se", "Se", "In", "In", "Se", "Se", "In", "In", "Se", "Se", "In", "In", "Se", "Se", "In", "In", "Se", "Se", "In", "In", "Se", "Se", "In", "In", "Se", "Se", "In", "In", "Se", "Se", "Ti", "Ti", "Ti", "Ti", "Ti", "Ti", "Ti", "Ti", "Ti", "Ti", "Ti", "Ti", "Ti", "Ti", "Ti", "Ti", "Ti", "Ti", "Ti", "Ti", "Ti", "Ti", "Ti", "Ti", "Ti", "Ti", "Ti", "Ti", "Ti", "Ti", "Ti", "Ti", "Ti", "Ti", "Ti", "Ti", "Ti", "Ti", "Ti", "Ti", "Ti", "Ti", "Ti", "Ti", "Ti", "Ti", "Ti", "Ti", "Ti", "Ti", "Ti", "Ti", "Ti", "Ti", "Ti", "Ti", "Ti", "Ti", "Ti", "Ti", "Ti", "Ti", "Ti", "Ti", "Ti", "Ti", "Ti", "Ti", "Ti", "Ti", "Ti", "Ti", "Ti", "Ti", "Ti", "Ti", "Ti", "Ti", "Ti", "Ti", "Ti", "Ti", "Ti", "Ti", "Ti", "Ti", "Ti", "Ti", "Ti", "Ti", "Ti", "Ti", "Ti", "Ti", "Ti", "Ti", "Ti", "Ti", "Ti", "Ti", "Ti", "Ti", "Ti", "Ti", "Ti", "Ti", "Ti", "Ti", "Ti", "Ti", "Ti", "Ti", "Ti", "Ti", "Ti", "Ti", "Ti", "Ti", "Ti", "Ti"], "positions_A": [[1.114, -21.383, 23.772], [1.032, -20.749, 21.034], [1.084, -19.269, 25.394], [2.073, -18.913, 18.755], [-0.789, -18.108, 23.871], [-0.486, -18.117, 20.958], [-0.806, -15.747, 25.089], [-1.618, -15.825, 18.728], [7.234, -24.825, 23.588], [8.726, -23.834, 21.402], [7.241, -22.698, 25.261], [6.846, -22.88, 19.469], [5.232, -21.444, 24.149], [5.787, -21.208, 21.386], [5.268, -19.2, 25.584], [5.146, -18.816, 20.172], [3.216, -18.094, 24.338], [2.765, -18.144, 21.595], [3.188, -15.554, 25.065], [4.069, -16.127, 18.849], [1.13, -14.768, 23.554], [1.248, -15.653, 20.772], [1.153, -12.227, 24.368], [1.475, -11.655, 18.874], [9.163, -21.487, 23.851], [10.618, -21.313, 21.228], [9.376, -19.088, 25.056], [8.149, -19.748, 18.752], [7.13, -18.11, 24.044], [7.803, -18.84, 21.432], [7.101, -15.49, 24.333], [7.854, -16.624, 19.42], [4.87, -14.475, 23.289], [3.598, -13.892, 20.74], [5.059, -12.266, 24.78], [6.035, -13.322, 18.855], [3.244, -10.967, 23.337], [4.137, -10.916, 20.616], [3.076, -8.858, 24.922], [3.048, -8.592, 18.952], [11.055, -18.052, 23.23], [10.64, -18.363, 20.409], [11.026, -15.63, 24.32], [11.386, -15.533, 19.502], [9.116, -14.38, 22.963], [9.157, -14.117, 20.1], [9.108, -12.408, 24.777], [9.429, -11.279, 19.994], [3.731, -12.388, 18.04], [-0.442, -10.33, 17.76], [-4.419, -7.924, 17.667], [5.436, -9.493, 18.412], [1.001, -7.568, 17.883], [-3.245, -5.271, 17.768], [6.442, -6.78, 18.137], [2.308, -4.733, 17.644], [-1.726, -2.675, 18.006], [8.11, -4.314, 18.075], [4.453, -2.504, 17.901], [-0.065, -0.154, 18.008], [0.882, -12.593, 16.652], [-3.264, -10.659, 17.128], [4.882, -14.796, 16.884], [2.358, -9.985, 16.921], [-1.798, -7.83, 17.093], [6.258, -12.056, 16.742], [3.826, -7.263, 16.928], [-0.45, -5.251, 16.995], [7.714, -9.7, 16.648], [5.434, -4.64, 16.639], [0.935, -2.646, 16.659], [9.209, -7.038, 16.871], [2.755, -13.736, 15.298], [-1.252, -11.423, 15.298], [-5.259, -9.11, 15.298], [4.258, -11.134, 15.298], [0.25, -8.82, 15.298], [-3.757, -6.507, 15.298], [5.76, -8.531, 15.298], [1.753, -6.218, 15.298], [-2.254, -3.904, 15.298], [7.263, -5.928, 15.298], [3.256, -3.615, 15.298], [-0.751, -1.301, 15.298], [6.011, -3.47, 14.374], [2.004, -1.157, 14.374], [10.018, -5.784, 14.374], [1.503, -11.278, 14.374], [-2.504, -8.965, 14.374], [5.51, -13.592, 14.374], [3.005, -8.676, 14.374], [-1.002, -6.362, 14.374], [7.012, -10.989, 14.374], [4.508, -6.073, 14.374], [0.501, -3.76, 14.374], [8.515, -8.386, 14.374], [2.004, -15.038, 12.698], [-2.004, -12.724, 12.698], [-6.011, -10.411, 12.698], [3.506, -12.435, 12.698], [-0.501, -10.122, 12.698], [-4.508, -7.808, 12.698], [5.009, -9.832, 12.698], [1.002, -7.519, 12.698], [-3.005, -5.205, 12.698], [6.512, -7.23, 12.698], [2.504, -4.916, 12.698], [-1.503, -2.603, 12.698], [5.259, -4.772, 11.878], [1.252, -2.458, 11.878], [9.266, -7.085, 11.878], [0.751, -12.58, 11.878], [-3.256, -10.266, 11.878], [4.758, -14.893, 11.878], [2.254, -9.977, 11.878], [-1.753, -7.664, 11.878], [6.261, -12.291, 11.878], [3.757, -7.374, 11.878], [-0.25, -5.061, 11.878], [7.764, -9.688, 11.878], [7.263, -5.928, 10.151], [3.256, -3.615, 10.151], [-0.751, -1.301, 10.151], [2.755, -13.736, 10.151], [-1.252, -11.423, 10.151], [-5.259, -9.11, 10.151], [4.258, -11.134, 10.151], [0.25, -8.82, 10.151], [-3.757, -6.507, 10.151], [5.76, -8.531, 10.151], [1.753, -6.218, 10.151], [-2.254, -3.904, 10.151], [4.508, -6.073, 9.379], [0.501, -3.76, 9.379], [8.515, -8.386, 9.379], [6.011, -3.47, 9.379], [2.004, -1.157, 9.379], [10.018, -5.784, 9.379], [1.503, -11.278, 9.379], [-2.504, -8.965, 9.379], [5.51, -13.592, 9.379], [3.005, -8.676, 9.379], [-1.002, -6.362, 9.379], [7.012, -10.989, 9.379], [6.512, -7.23, 7.764], [2.504, -4.916, 7.764], [-1.503, -2.603, 7.764], [2.004, -15.038, 7.764], [-2.004, -12.724, 7.764], [-6.011, -10.411, 7.764], [3.506, -12.435, 7.764], [-0.501, -10.122, 7.764], [-4.508, -7.808, 7.764], [5.009, -9.832, 7.764], [1.002, -7.519, 7.764], [-3.005, -5.205, 7.764], [3.757, -7.374, 7.0], [-0.25, -5.061, 7.0], [7.764, -9.688, 7.0], [5.259, -4.772, 7.0], [1.252, -2.458, 7.0], [9.266, -7.085, 7.0], [0.751, -12.58, 7.0], [-3.256, -10.266, 7.0], [4.758, -14.893, 7.0], [2.254, -9.977, 7.0], [-1.753, -7.664, 7.0], [6.261, -12.291, 7.0]]}, "structure_after_dft": {"cell_A": [[-6.011, -10.411, 0.0], [12.021, -6.941, 0.0], [0.0, 0.0, 32.584]], "symbols": ["In", "In", "Se", "Se", "In", "In", "Se", "Se", "In", "In", "Se", "Se", "In", "In", "Se", "Se", "In", "In", "Se", "Se", "In", "In", "Se", "Se", "In", "In", "Se", "Se", "In", "In", "Se", "Se", "In", "In", "Se", "Se", "In", "In", "Se", "Se", "In", "In", "Se", "Se", "In", "In", "Se", "Se", "Ti", "Ti", "Ti", "Ti", "Ti", "Ti", "Ti", "Ti", "Ti", "Ti", "Ti", "Ti", "Ti", "Ti", "Ti", "Ti", "Ti", "Ti", "Ti", "Ti", "Ti", "Ti", "Ti", "Ti", "Ti", "Ti", "Ti", "Ti", "Ti", "Ti", "Ti", "Ti", "Ti", "Ti", "Ti", "Ti", "Ti", "Ti", "Ti", "Ti", "Ti", "Ti", "Ti", "Ti", "Ti", "Ti", "Ti", "Ti", "Ti", "Ti", "Ti", "Ti", "Ti", "Ti", "Ti", "Ti", "Ti", "Ti", "Ti", "Ti", "Ti", "Ti", "Ti", "Ti", "Ti", "Ti", "Ti", "Ti", "Ti", "Ti", "Ti", "Ti", "Ti", "Ti", "Ti", "Ti", "Ti", "Ti", "Ti", "Ti", "Ti", "Ti", "Ti", "Ti", "Ti", "Ti", "Ti", "Ti", "Ti", "Ti", "Ti", "Ti", "Ti", "Ti", "Ti", "Ti", "Ti", "Ti", "Ti", "Ti", "Ti", "Ti", "Ti", "Ti", "Ti", "Ti", "Ti", "Ti", "Ti", "Ti", "Ti", "Ti", "Ti", "Ti", "Ti", "Ti", "Ti", "Ti", "Ti", "Ti"], "positions_A": [[1.088, -21.432, 23.806], [0.917, -20.78, 21.102], [1.093, -19.242, 25.348], [2.027, -18.96, 18.75], [-0.79, -18.083, 23.827], [-0.508, -18.129, 20.927], [-0.838, -15.691, 24.953], [-1.65, -15.814, 18.808], [7.19, -24.903, 23.508], [8.639, -24.162, 21.205], [7.395, -22.648, 24.988], [6.817, -22.858, 19.461], [5.286, -21.438, 24.116], [5.497, -21.376, 21.302], [5.303, -19.185, 25.486], [5.05, -18.926, 20.153], [3.223, -18.02, 24.31], [2.567, -18.352, 21.647], [3.183, -15.504, 25.045], [4.038, -16.209, 18.831], [1.154, -14.839, 23.442], [1.288, -15.792, 20.737], [1.093, -12.22, 24.054], [1.373, -11.583, 18.899], [9.284, -21.462, 23.46], [10.947, -20.956, 20.988], [9.403, -19.15, 24.925], [8.232, -19.786, 18.911], [7.209, -18.06, 24.07], [7.447, -18.725, 21.359], [7.1, -15.47, 24.265], [7.675, -16.576, 19.546], [4.848, -14.428, 23.216], [3.53, -13.94, 20.664], [5.003, -12.276, 24.803], [5.91, -13.386, 18.88], [3.285, -10.936, 23.256], [4.099, -10.967, 20.543], [3.069, -8.846, 24.868], [3.02, -8.591, 18.893], [10.954, -17.938, 23.14], [10.466, -17.992, 20.298], [10.991, -15.614, 24.377], [11.469, -15.468, 19.553], [9.144, -14.358, 22.914], [9.132, -14.144, 20.058], [9.171, -12.382, 24.757], [9.26, -11.331, 19.953], [3.577, -12.483, 18.006], [-0.444, -10.226, 17.682], [-4.442, -7.909, 17.631], [5.464, -9.516, 18.44], [0.939, -7.505, 17.758], [-3.156, -5.322, 17.678], [6.399, -6.791, 18.129], [2.275, -4.696, 17.627], [-1.707, -2.738, 17.902], [8.018, -4.476, 17.968], [4.575, -2.539, 18.141], [-0.067, -0.214, 17.916], [0.816, -12.64, 16.68], [-3.211, -10.594, 17.338], [4.847, -14.851, 16.888], [2.322, -9.999, 16.902], [-1.848, -7.928, 17.131], [6.256, -12.118, 16.779], [3.807, -7.238, 16.926], [-0.448, -5.273, 16.94], [7.668, -9.773, 16.662], [5.349, -4.617, 16.654], [1.077, -2.523, 16.698], [9.158, -7.125, 16.864], [2.755, -13.736, 15.305], [-1.252, -11.423, 15.305], [-5.259, -9.11, 15.305], [4.258, -11.134, 15.305], [0.25, -8.82, 15.305], [-3.757, -6.507, 15.305], [5.76, -8.531, 15.305], [1.753, -6.218, 15.305], [-2.254, -3.904, 15.305], [7.263, -5.928, 15.305], [3.256, -3.615, 15.305], [-0.751, -1.301, 15.305], [6.011, -3.47, 14.412], [2.004, -1.157, 14.412], [10.018, -5.784, 14.412], [1.503, -11.278, 14.412], [-2.504, -8.965, 14.412], [5.51, -13.592, 14.412], [3.005, -8.676, 14.412], [-1.002, -6.362, 14.412], [7.012, -10.989, 14.412], [4.508, -6.073, 14.412], [0.501, -3.76, 14.412], [8.515, -8.386, 14.412], [2.004, -15.038, 12.739], [-2.004, -12.724, 12.739], [-6.011, -10.411, 12.739], [3.506, -12.435, 12.739], [-0.501, -10.122, 12.739], [-4.508, -7.808, 12.739], [5.009, -9.832, 12.739], [1.002, -7.519, 12.739], [-3.005, -5.205, 12.739], [6.512, -7.23, 12.739], [2.504, -4.916, 12.739], [-1.503, -2.603, 12.739], [5.259, -4.772, 11.912], [1.252, -2.458, 11.912], [9.266, -7.085, 11.912], [0.751, -12.58, 11.912], [-3.256, -10.266, 11.912], [4.758, -14.893, 11.912], [2.254, -9.977, 11.912], [-1.753, -7.664, 11.912], [6.261, -12.291, 11.912], [3.757, -7.374, 11.912], [-0.25, -5.061, 11.912], [7.764, -9.688, 11.912], [7.263, -5.928, 10.21], [3.256, -3.615, 10.21], [-0.751, -1.301, 10.21], [2.755, -13.736, 10.21], [-1.252, -11.423, 10.21], [-5.259, -9.11, 10.21], [4.258, -11.134, 10.21], [0.25, -8.82, 10.21], [-3.757, -6.507, 10.21], [5.76, -8.531, 10.21], [1.753, -6.218, 10.21], [-2.254, -3.904, 10.21], [4.508, -6.073, 9.41], [0.501, -3.76, 9.41], [8.515, -8.386, 9.41], [6.011, -3.47, 9.41], [2.004, -1.157, 9.41], [10.018, -5.784, 9.41], [1.503, -11.278, 9.41], [-2.504, -8.965, 9.41], [5.51, -13.592, 9.41], [3.005, -8.676, 9.41], [-1.002, -6.362, 9.41], [7.012, -10.989, 9.41], [6.512, -7.23, 7.772], [2.504, -4.916, 7.772], [-1.503, -2.603, 7.772], [2.004, -15.038, 7.772], [-2.004, -12.724, 7.772], [-6.011, -10.411, 7.772], [3.506, -12.435, 7.772], [-0.501, -10.122, 7.772], [-4.508, -7.808, 7.772], [5.009, -9.832, 7.772], [1.002, -7.519, 7.772], [-3.005, -5.205, 7.772], [3.757, -7.374, 6.993], [-0.25, -5.061, 6.993], [7.764, -9.688, 6.993], [5.259, -4.772, 6.993], [1.252, -2.458, 6.993], [9.266, -7.085, 6.993], [0.751, -12.58, 6.993], [-3.256, -10.266, 6.993], [4.758, -14.893, 6.993], [2.254, -9.977, 6.993], [-1.753, -7.664, 6.993], [6.261, -12.291, 6.993]]}}], "notes_on_the_results": {"notes": ["in the first cell, the contact's top atoms have rearranged, by up to 0.74 Å over the learned potential's relaxation and DFT's, while the slab's underside was held flat, so the barriers and the step in the vacuum level include any change that this makes in the contact", "in the first cell, the atoms of the sheet's lowest plane lie from 0.85 to 2.25 Å over the contact's top plane, and the barriers are means over places that differ by up to 0.72 eV", "in the second cell, the contact's top atoms have rearranged, by up to 0.74 Å over the learned potential's relaxation and DFT's, while the slab's underside was held flat, so the barriers and the step in the vacuum level include any change that this makes in the contact", "in the second cell, the atoms of the sheet's lowest plane lie from 0.84 to 2.25 Å over the contact's top plane, and the barriers are means over places that differ by up to 0.71 eV", "a bond in the sheet has changed by over 10%, so the barriers only say where the free sheet's edges would lie"]}, "run_times": ["starting structure from the learned potential PET-MAD, 2 runs (144 to 168 atoms): 173 to 191 s each on 16 vCPUs (AMD EPYC).", "r²SCAN+rVV10 relaxation in our DFT code, 2 runs (144 to 168 atoms): 3,810 to 5,861 s each on 60 vCPUs (Intel Xeon).", "r²SCAN+rVV10 single point in our DFT code, 2 runs (144 to 168 atoms): 445 to 456 s each on 60 vCPUs (AMD EPYC, Intel Xeon).", "r²SCAN+rVV10 single points on the whole and its two parts in our DFT code, 2 runs (144 to 168 atoms): 721 to 953 s each on 60 vCPUs (AMD EPYC, Intel Xeon)."]}